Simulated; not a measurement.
{"formula": "LaIrAl3", "space_group": "I4mm", "property": "plasma frequency and Fermi velocity", "method": {"name": "r²SCAN", "program": "The DFT code and BoltzTraP2 26.3.1", "known_error": "In our tests on 28 metals, its plasma frequencies missed the measured ones by 13% in the median and were mostly too high, most of all in the magnets Fe and FeSn, at 1.7 and 2.6 times the measured."}, "notes": ["BoltzTraP2 interpolated the bands from 180 irreducible k-points. The sums over the Fermi surface are at 300 K, without spin–orbit coupling. The plasma frequency is Drude's, unscreened. All electrons are taken to have one mean free path λ, which isn't calculated. Correlations that make electrons heavier are left out."], "values": {"plasma_frequency_eV": 4.63, "rms_fermi_velocity_1e5_m_per_s": 5.49, "resistivity_times_mean_free_path_1e-16_ohm_m2": 13.1, "lowest_plasma_frequency_eV": 3.55, "highest_plasma_frequency_eV": 5.08, "resistivity_times_mean_free_path_along_best_axis_1e-16_ohm_m2": 10.7, "resistivity_times_mean_free_path_along_worst_axis_1e-16_ohm_m2": 24.1}, "structure": {"cell": {"a": 4.321, "c": 10.842}, "sites": [["La", "2a", 0, 0, 0], ["Ir", "2a", 0, 0, 0.3661], ["Al", "2a", 0, 0, 0.592], ["Al", "4b", 0, 0.5, 0.2515]], "relaxed_in": "r²SCAN", "starting_structure": "a calculated one from the Open Quantum Materials Database"}, "ground_state": {"method": "r²SCAN", "program": "dft", "energy_above_hull_meV_per_atom": 94, "magnetic_order": "none"}, "notes_on_the_results": {"notes": ["The plasma frequency is 5.08 eV in the ab plane and 3.55 along c, with a root mean square of 4.63. On their own k-mesh, these sums have 0.55 states per eV and atom at the Fermi level.", "The resistivity times λ is 10.7 × 10⁻¹⁶ Ω m² in the ab plane and 24.1 along c, with a harmonic mean of 13.1."]}, "run_times": {"this_property": ["r²SCAN single point with band energies, 3 runs (5 atoms, 512 k-points): from 14 s (bands at 89 k-points) to 21 s (bands at 320 k-points) on 4 vCPUs (AMD EPYC), summing to 53 s.", "BoltzTraP2, band interpolation and Boltzmann transport, 2 runs (5 atoms, 4 bands): 5 s (89 irreducible k-points) and 6 s (180 irreducible k-points) on 4 vCPUs (AMD EPYC).", "Together these used 4.3 vCPU-minutes."]}}